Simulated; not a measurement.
{"formula": "LiPtF5", "space_group": "C2/c", "property": "refractive index and optical absorption", "method": {"name": "r²SCAN by independent particles, moved to HSE06's gap, without excitons, local fields, phonons or spin–orbit coupling", "program": "dft", "known_error": "In our tests on 54 crystals with direct gaps over 1.2 eV, it missed the refractive index measured below the gap by 3% on average, while Abbe numbers were about a quarter too high, and absorption near the edge was often only half the measured."}, "notes": ["If this gap lies between the filled and the empty d levels of Pt, excitations within that shell can absorb light far below it.", "The onsets share the error of HSE06's gap. We have no test on such crystals, and in our tests on nine compounds of Pd, Pt or Ir without moments, none an oxide, fluoride or chloride, HSE06 missed the measured gap by 0.3 eV on average, either way.", "Coordinates of k are in the reciprocal axes of the conventional cell."], "caution": "Some of these results are doubtful; see the notes after them.", "structure": {"cell": {"a": 7.782, "b": 7.367, "c": 7.337, "beta": 117.21}, "sites": [["Li", "4e", 0, 0.4119, 0.25], ["Pt", "4a", 0, 0, 0], ["F", "4e", 0, 0.9013, 0.25], ["F", "8f", 0.0492, 0.2497, 0.4598], ["F", "8f", 0.2262, 0.4516, 0.8489]], "relaxed_in": "r²SCAN", "starting_structure": "a calculated one from the Alexandria database"}, "values": {"refractive_index_at_long_wavelengths": 1.68, "electronic_permittivity": 2.81, "refractive_index_at_589_nm": 1.72, "refractive_index_at_589_nm_by_polarisation": {"perpendicular to the bc plane": 1.66, "along b": 1.67, "along c": 1.83}, "birefringence_at_long_wavelengths": 0.116, "birefringence_at_589_nm": 0.176, "abbe_number": null, "onset_of_direct_absorption_at_1_per_μm_eV": 3.48, "onset_above_band_gap_eV": 0.8, "onset_of_direct_absorption_at_10_per_μm_eV": 3.63, "direct_absorption_at_589_nm_per_μm": 0, "efficiency_of_an_ideal_solar_cell_0.5_μm_thick_by_direct_absorption_percent": 3.1}, "ground_state": {"method": "r²SCAN", "program": "dft", "energy_above_hull_meV_per_atom": 44, "magnetic_order": "none"}, "notes_on_the_results": {"notes": ["Every transition is moved up by 1.59 eV, which makes the least direct gap 2.68 eV, as in HSE06. That is also its band gap.", "The transition across r²SCAN's least direct gap, at the zone-boundary point k = (0, 1, 0), is forbidden or nearly so: its Kane energy 2|p|²/m is under 0.01 eV. No transition at that point up to 3.0 eV higher has a mean Kane energy of 1 eV.", "Direct absorption that is under 1 per μm, but can still matter in a thick piece, begins at the least direct gap of 2.68 eV.", "Some polarisation reaches 1 per μm at 3.12 eV, but from 3.22 to 3.43 eV none does, and only at 3.65 eV do they all. The first polarisation lies at 4° from c and the last along b, 90° apart. In between, the strongest absorption falls back to 0.77 per μm, at 3.40 eV.", "Up to 10 eV, the mean ε₂, smoothed by 0.1 eV, has 5 peaks, of which the lowest in energy and the most prominent are 1.8 at 3.8 eV, 1.8 at 6.5 eV, 2.5 at 7.5 eV and 7.6 at 8.8 eV.", "The mean index rises by 0.0434 from 656 to 486 nm, for an Abbe number of 16.6, which doesn't count, since the crystal absorbs at or near those wavelengths.", "Sunlight (AM1.5G) offers 4.2 mA/cm² above the band gap of 2.68 eV, of which a film 500 nm thick on a mirror, with no reflection at its front, absorbs 1.4. With only the radiative loss of a perfect absorber with that gap, a film's efficiency would be 3.1%. That is as uncertain as the absorption near the edge.", "The shift exceeds the gap that it corrects, so the strength of the absorption near the edge is uncertain. If p, d or f levels of Pt form a band edge, spin–orbit coupling mixes them, which can brighten a weak or forbidden transition, though not one that parity forbids, and can shrink the spread between polarisations.", "A weaker band lies below the main absorption, and the onset at 1 per μm may be either's.", "The remaining notes are on the crystal's structure and ground state.", "In our tests on compounds of Rh, Ir, Pd, Pt or Au with oxygen or a halogen, so narrow a gap in r²SCAN was typically 45 to 65% narrower than HSE06's, which may itself be too wide."]}, "run_times": {"this_property": ["HSE06 single point with band energies (14 atoms, 100 k-points, bands at 6 k-points): 15 s on 16 vCPUs (AMD EPYC).", "r²SCAN single point with independent-particle optics (14 atoms, 96 k-points, 48-point k-mesh for the optics, 108 bands, k·p interpolation between the k-points): 52 s on 4 vCPUs (Intel Xeon).", "r²SCAN single point with independent-particle optics (14 atoms, 96 k-points, 1 k-point for the optics, 29 empty bands): 18 s on 4 vCPUs (Intel Xeon).", "Together these used 8.7 vCPU-minutes."]}}